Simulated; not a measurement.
{"formula": "Li3IBr2", "space_group": "Imm2", "property": "spin–orbit splittings at the band edges", "method": {"name": "r²SCAN with spin–orbit coupling", "program": "dft", "known_error": "In our tests on 11 semiconductors with no atom heavier than tellurium, r²SCAN's split-off energies were typically 5% under the measured ones (in Carrier and Wei, arXiv:cond-mat/0403409), while its gaps are usually too narrow, and its spin splittings have had only one test against measurement (Sakano et al., arXiv:1205.3005)."}, "notes": ["The bands, and so the gap, were made self-consistent with spin–orbit coupling, with no atom moved.", "The remaining notes are on the crystal's structure and ground state.", "The gap of a halide in r²SCAN+rVV10 is typically 25 to 35% too narrow, by our tests.", "With spin–orbit coupling a gap in r²SCAN+rVV10 is usually too narrow, so it needn't be nearer the real one than the gap without."], "values": {"r²SCAN_gap_without_the_coupling_eV": 4.9, "r²SCAN_gap_with_the_coupling_eV": 4.76, "valence_top_at": "Γ", "conduction_bottom_at": "Γ", "valence_spin_splitting_meV": 0, "valence_spin_splitting_coefficient_α_eV_Å": "under 0.05", "conduction_spin_splitting_meV": 0, "conduction_spin_splitting_coefficient_α_eV_Å": "under 0.05"}, "structure": {"cell": {"a": 4.258, "b": 12.755, "c": 5.926}, "sites": [["Li", "2a", 0, 0, 0], ["Li", "4d", 0, 0.3225, 0.0513], ["I", "2b", 0, 0.5, 0.7869], ["Br", "4d", 0, 0.1697, 0.7826]], "relaxed_in": "r²SCAN+rVV10", "starting_structure": "a calculated one from the Alexandria database"}, "ground_state": {"method": "r²SCAN+rVV10", "program": "dft", "energy_above_hull_meV_per_atom": 17, "magnetic_order": "none"}, "notes_on_the_results": {"notes": ["Without the coupling, neither edge is a threefold level that lies clear of the other bands, so no split-off energy is given.", "Spins at the valence edge: the band's two branches lie within 1 meV of each other. Near Γ they have no splitting that is linear in k, or one with a coefficient under 0.05 eV Å. The fit gives about 0.033, which is too small to be resolved here.", "Spins at the conduction edge: the band's two branches lie within 1 meV of each other. Near Γ they have no splitting that is linear in k, or one with a coefficient under 0.05 eV Å."]}, "run_times": {"this_property": ["r²SCAN single point, 2 runs (6 atoms): 7 s (64 k-points) and 13 s (240 k-points) on 4 vCPUs (Intel Xeon).", "r²SCAN single point with band energies, 2 runs (6 atoms, 64 k-points): 5 s (bands at 19 k-points) and 19 s (bands at 78 k-points) on 4 vCPUs (Intel Xeon).", "r²SCAN+SOC single point with band energies (6 atoms, 64 k-points, with a search for the band edges over many further k-points): 16 s on 16 vCPUs (Intel Xeon).", "Together these used 7.2 vCPU-minutes."]}}